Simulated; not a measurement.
{"formula": "SrSn4Se6", "space_group": "P1", "property": "electric field gradients and quadrupole couplings", "method": {"name": "r²SCAN+rVV10", "program": "dft", "known_error": "In our tests on 74 crystals, 83 quadrupole couplings of various elements lay typically 10% from the measured ones, and within 25% four times in five, though small ones can be far off."}, "notes": ["The gradients are for atoms at rest. Vzz is the tensor's principal value of largest size. A coupling is the size of eQVzz/h, for the isotope's tabulated quadrupole moment Q (Stone, IAEA, INDC(NDS)-0833, 2021). A site's number counts its element's sites in the structure's order.", "Spin–orbit coupling is left out, which can move the gradients at and beside Sn. In our tests it moved some heavy elements' by next to nothing, and Bi's in Bi₂Se₃ by over half."], "caution": "Some of these results are doubtful; see the notes after them.", "values": {"sites": {"Sr": {"Vzz_1e21_V_per_m2": 5.12, "asymmetry": 0.2, "Vzz_axis": "at 57° to its shortest bond (to Se)", "isotope": "87Sr", "quadrupole_coupling_size_MHz": 37.8, "highest_NQR_line_MHz": 6.28}, "Sn1": {"Vzz_1e21_V_per_m2": -11.0, "asymmetry": 0.41}, "Sn2": {"Vzz_1e21_V_per_m2": -15.3, "asymmetry": 0.62}, "Sn3": {"Vzz_1e21_V_per_m2": 14.4, "asymmetry": 0.98}, "Sn4": {"Vzz_1e21_V_per_m2": -9.6, "asymmetry": 0.2}, "Se1": {"Vzz_1e21_V_per_m2": 21.5, "asymmetry": 0.4}, "Se2": {"Vzz_1e21_V_per_m2": 19.4, "asymmetry": 0.36}, "Se3": {"Vzz_1e21_V_per_m2": 40.5, "asymmetry": 0.1}, "Se4": {"Vzz_1e21_V_per_m2": 16.3, "asymmetry": 0.28}, "Se5": {"Vzz_1e21_V_per_m2": -18.1, "asymmetry": 0.53}, "Se6": {"Vzz_1e21_V_per_m2": -27.2, "asymmetry": 0.52}}}, "structure": {"cell": {"a": 6.179, "b": 6.301, "c": 9.284, "alpha": 73.21, "beta": 72.16, "gamma": 77.13}, "sites": [["Sr", "1a", 0, 0, 0], ["Sn", "1a", 0.3205, 0.7308, 0.3379], ["Sn", "1a", 0.4129, 0.2918, 0.6965], ["Sn", "1a", 0.8145, 0.6858, 0.7614], ["Sn", "1a", 0.9607, 0.3445, 0.3139], ["Se", "1a", 0.046, 0.496, 0.9907], ["Se", "1a", 0.2864, 0.7515, 0.6184], ["Se", "1a", 0.4747, 0.9706, 0.0785], ["Se", "1a", 0.5002, 0.3148, 0.3724], ["Se", "1a", 0.8498, 0.2819, 0.6992], ["Se", "1a", 0.8911, 0.7723, 0.3525]], "relaxed_in": "r²SCAN+rVV10", "starting_structure": "a calculated one from the Alexandria database"}, "ground_state": {"method": "r²SCAN+rVV10", "program": "dft", "energy_above_hull_meV_per_atom": 90, "magnetic_order": "none"}, "notes_on_the_results": {"notes": ["Where the asymmetry is near 1, Vzz's sign and axis say little.", "The remaining notes are on the crystal's structure and ground state.", "At its size, the gap in r²SCAN+rVV10 is typically 20 to 40% too narrow, by our tests, and can be under half the real one."]}, "run_times": {"this_property": ["r²SCAN+rVV10 single point with electric field gradients (11 atoms, 128 k-points): 24 s on 16 vCPUs (AMD EPYC)."]}}